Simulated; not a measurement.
{"formula": "Sc3IrZn2", "space_group": "Cmmm", "property": "surface energy and work function", "of": {"face": "(0 1 0)", "termination": "Zn, with Sc at 0.16 Å beneath it as cut"}, "method": {"name": "r²SCAN on a slab", "program": "dft", "known_error": "In our r²SCAN tests, work functions were 0.2 eV too low on average and up to 0.7 (37 faces of 16 crystals), and five elements' mean surface energies within 21% of measurement; compounds' are untested."}, "notes": ["The surface stress is rough: in our test on one face of a metal, it went from 0.8 to 1.9 N/m with the mesh and the thickness.", "The cut breaks 26.2 Sc–Zn (2.88 Å), 13.1 Sc–Sc (3.43 Å) and 13.1 Zn–Zn (3.21 Å) bonds per nm², for the two new faces together.", "The slab is bare and stoichiometric. A learned potential (PET-OMat) chose its cut and starting positions, from which r²SCAN relaxed it. A reconstruction may have been missed, and no other thickness was tried.", "The values leave out spin–orbit coupling."], "values": {"surface_energy_J_per_m2": 1.51, "work_function_eV": 3.95, "tensile_surface_stress_averaged_over_directions_N_per_m": 1.1, "outer_atoms_move_out_from_slab_middle_A": {"Zn": -0.11}}, "structure": {"cell": {"a": 4.664, "b": 13.935, "c": 3.275}, "sites": [["Sc", "2a", 0, 0, 0], ["Sc", "4i", 0, 0.3404, 0], ["Ir", "2c", 0.5, 0, 0.5], ["Zn", "4j", 0, 0.1707, 0.5]], "relaxed_in": "r²SCAN", "starting_structure": "a calculated one from the Alexandria database", "slab": {"atoms": 12, "thickness_A": 13.9, "surface_cell": {"a": 3.27, "b": 4.66, "gamma": 90.0}}}, "ground_state": {"method": "r²SCAN", "program": "dft", "energy_above_hull_meV_per_atom": 4, "magnetic_order": "none"}, "run_times": {"this_property": ["The learned potential PET-OMat, first guess at the structure, which DFT may not use (6 atoms): 10 s on 4 vCPUs (AMD EPYC).", "The learned potential PET-OMat, screening and relaxations of candidate slabs, 4 runs (at most 112 atoms): from 35 s (1 face) to 2.2 min (13 faces) on 16 vCPUs, summing to 4.6 min.", "r²SCAN relaxation in a fixed cell, 5 runs (cell with vacuum): from 12 s (12 atoms, 88 k-points, 5 steps) to 4.7 min (30 atoms, 44 k-points, 6 steps) on 16 vCPUs, summing to 8.8 min.", "r²SCAN single point (12 atoms, 204 k-points, cell with vacuum): 47 s on 4 vCPUs (AMD EPYC).", "r²SCAN single point, 9 runs: from 12 s (6 atoms, 2,040 k-points) to 2.0 min (30 atoms, 102 k-points, cell with vacuum) on 16 vCPUs, summing to 7.0 min.", "Together these used 5.5 vCPU-hours.", "These runs were for 5 cuts of its faces together."]}}